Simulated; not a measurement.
{"material": "Cu₃Au(111) on ZrO₂(210) (polar orthorhombic hafnia structure)", "family": "metal films on oxides and halides", "design": {"metal": "Cu3Au(111)", "substrate": "o-ZrO2(210)"}, "interface": "Cu₃Au(111) on ZrO₂(210) (polar orthorhombic hafnia structure)", "metal_structure": "L1₂", "model": "A clean film on a clean face, at 0 K. It is strained to a common cell with at least six of its atoms to a layer, and never to a smaller one or a multiple of that, even where the two lattices match, so it usually meets the face at many different sites. The work of adhesion is the work to part them, or twice the metal's surface energy if that is less. The contact angle follows from it by the Young–Dupré equation.", "method": "r²SCAN+rVV10 with PAW at 450 eV, in the DFT code. The learned potential PET-MAD searched for the face's reconstruction and the film's placing, and DFT relaxed the lowest that it found, with the ceramic's lower half held and the film's outer layers rigid. There is no dipole correction. Each material's crystal and surface energy, and an insulator's band edges, were calculated once beforehand, and aren't among this design's timed runs.", "check_against_measurements": {"summary": "The work of adhesion was compared with published wetting, mostly read at second hand (Harding 1970, Ogino 1973, Li 1992, Gladkikh 2015, and others). Nearly all is of liquid drops, whose works were divided by 0.78, the median ratio of the liquids' measured tensions to the calculated surface energies. On 46 pairs, changes were 0.73 J/m² off, against 0.84 for predicting none, but changes of substrate alone were no better than predicting none, and Fe, Co and Ni on silica came out about 1 J/m² too low. So the least change is supported only for a change of metal. A single contact angle, fitted to all pairs, does better, at 0.60. Pairs that reacted in the laboratory were left out, though some are allowed here, such as Ti on MgO. The angle was not scored, and the height and the barrier are unchecked. Three pairs that were found later, on Y₂O₃ and BaTiO₃, were missed by 0.4 to 0.6 J/m², and leave those figures nearly as they are. Only 16 of the listed crystals were compared, so the rest are unchecked, as are films of Sb, Bi and compounds.", "properties": {"work of adhesion": {"bar": "missed, with an error in a change of 0.73 J/m² where at most 0.45 was allowed, and 73% of signs right where 80% were needed", "least_change_taken_as_resolved": "0.8 J/m²"}}, "failed": {"a work of adhesion's change between two substrates": "an error in a change of 0.68 J/m², against a bar of 0.45 and 0.60 for predicting no change"}}, "warnings": ["The film is perfectly ordered, and none of its elements is let gather at a face. Its contact angle is only formal.", "To fit the cell, the film is strained by over 7% in one direction, far more than a thick film would hold. The work to part is that strained film's, while the metal's surface energy, which sets the contact angle and caps the work of adhesion, is the unstrained one."], "work_of_adhesion_J_per_m2": 1.04, "work_to_part_J_per_m2": 1.04, "work_to_part_before_sides_relax_J_per_m2": 1.44, "work_to_part_by_PET_MAD_J_per_m2": 0.74, "contact_angle_degrees": 111, "metal_surface_energy_J_per_m2": 1.63, "ceramic_surface_energy_mean_of_both_faces_J_per_m2": 1.75, "first_layer_above_highest_ceramic_atom_angstrom": 1.98, "first_layer_to_nearest_ceramic_atom": {"Au–O": {"least_angstrom": 2.89, "mean_angstrom": 2.96}, "Au–Zr": {"least_angstrom": 2.82, "mean_angstrom": 3.22}, "Cu–O": {"least_angstrom": 1.98, "mean_angstrom": 2.73}, "Cu–Zr": {"least_angstrom": 2.8, "mean_angstrom": 3.32}}, "in_the_top_angstrom_of_a_cell_of_the_bare_face": "4 O and 2 Zr", "area_angstrom2": 116.1, "film_principal_strains": [0.0455, -0.0717], "angle_as_laid_between_film_shortest_in_plane_bond_and_face_shortest_repeat_degrees": 0.0, "k_mesh": [5, 1, 1], "electron_barrier_with_HSE06_edges_eV": 2.19, "ceramic_HSE06_gap_on_its_mesh_eV": 5.52, "barrier_range_over_the_middle_atoms_eV": 0.69, "barrier_definition": "The bulk's HSE06 conduction edge, lined up on the electrostatic potential at the slab's middle atoms, less the slab's r²SCAN+rVV10 Fermi level. The range is the span of those atoms' line-ups. That span is between single sites of a thin, relaxed slab, and isn't the mean's error. In 173 test designs the innermost atoms alone moved the mean by at most about 0.25 eV.", "bulk_HSE06_and_r2SCAN_edges_seconds_on_16_CPUs": 137, "crystals": ["ZrO₂ is indexed in Pca21, with a = 5.271 Å, b = 5.061 Å, c = 5.084 Å, as DFT relaxed it. It started from the Materials Project's entry mp-556605, which PET-MAD relaxed first.", "Cu₃Au is indexed in Pm-3m, with a = 3.716 Å, as DFT relaxed it. It started from the Crystallography Open Database's entry 9013496, which PET-MAD relaxed first."], "structure_relaxed_by_PET_MAD": {"cell_angstrom": [[0.0, 5.084, 0.0], [-22.826, 0.0, 0.0], [0.0, 0.0, 28.414]], "elements": ["O", "O", "Zr", "Zr", "Zr", "Zr", "O", "O", "O", "O", "O", "O", "O", "O", "O", "O", "O", "O", "Zr", "Zr", "Zr", "Zr", "O", "O", "O", "O", "Zr", "Zr", "Zr", "Zr", "O", "O", "O", "O", "O", "O", "O", "O", "O", "O", "O", "O", "Zr", "Zr", "Zr", "Zr", "O", "O", "O", "O", "Zr", "Zr", "Zr", "Zr", "O", "O", "O", "O", "O", "O", "O", "O", "O", "O", "O", "O", "Zr", "Zr", "Zr", "Zr", "O", "O", "O", "O", "Zr", "Zr", "Zr", "Zr", "O", "O", "O", "O", "O", "O", "O", "O", "O", "O", "O", "O", "Zr", "Zr", "Zr", "Zr", "O", "O", "Cu", "Cu", "Cu", "Cu", "Cu", "Cu", "Cu", "Cu", "Cu", "Cu", "Cu", "Cu", "Cu", "Cu", "Cu", "Au", "Au", "Au", "Au", "Au", "Cu", "Cu", "Cu", "Cu", "Cu", "Cu", "Cu", "Cu", "Cu", "Cu", "Cu", "Cu", "Cu", "Cu", "Cu", "Au", "Au", "Au", "Au", "Au", "Cu", "Cu", "Cu", "Cu", "Cu", "Cu", "Cu", "Cu", "Cu", "Cu", "Cu", "Cu", "Cu", "Cu", "Cu", "Au", "Au", "Au", "Au", "Au", "Cu", "Cu", "Cu", "Cu", "Cu", "Cu", "Cu", "Cu", "Cu", "Cu", "Cu", "Cu", "Cu", "Cu", "Cu", "Au", "Au", "Au", "Au", "Au"], "positions_angstrom": [[-1.14, 0.905, 5.537], [-12.553, 0.905, 5.537], [-11.19, 2.089, 6.309], [-22.603, 2.089, 6.309], [-5.427, 0.148, 6.143], [-16.84, 0.148, 6.143], [-6.975, 1.186, 5.5], [-18.388, 1.186, 5.5], [-3.834, 1.357, 6.306], [-15.247, 1.357, 6.306], [-3.708, 3.948, 6.546], [-15.121, 3.948, 6.546], [-9.582, 0.937, 6.485], [-20.995, 0.937, 6.485], [-9.53, 3.463, 6.622], [-20.943, 3.463, 6.622], [-6.193, 3.498, 6.89], [-17.606, 3.498, 6.89], [-7.883, 2.297, 6.917], [-19.296, 2.297, 6.917], [-2.206, 0.11, 7.046], [-13.618, 0.11, 7.046], [-0.918, 3.475, 7.254], [-12.331, 3.475, 7.254], [-5.745, 0.954, 7.963], [-17.158, 0.954, 7.963], [-4.341, 2.63, 7.973], [-15.754, 2.63, 7.973], [-9.827, 4.919, 8.22], [-21.24, 4.919, 8.22], [-0.275, 0.998, 8.043], [-11.688, 0.998, 8.043], [-8.247, 1.211, 8.626], [-19.659, 1.211, 8.626], [-8.144, 3.771, 8.846], [-19.556, 3.771, 8.846], [-2.832, 1.285, 8.72], [-14.245, 1.285, 8.72], [-2.765, 3.809, 9.026], [-14.178, 3.809, 9.026], [-10.61, 3.28, 9.332], [-22.022, 3.28, 9.332], [-1.084, 2.549, 9.271], [-12.496, 2.549, 9.271], [-6.64, 0.007, 9.559], [-18.053, 0.007, 9.559], [-5.507, 3.253, 9.575], [-16.92, 3.253, 9.575], [-10.089, 0.755, 10.319], [-21.507, 0.759, 10.309], [-8.901, 2.502, 10.356], [-20.337, 2.501, 10.368], [-3.006, 0.029, 10.615], [-14.429, 0.028, 10.604], [-4.897, 0.756, 10.585], [-16.306, 0.761, 10.59], [-1.365, 1.296, 10.913], [-12.774, 1.278, 10.896], [-1.25, 3.839, 11.148], [-12.66, 3.826, 11.168], [-7.381, 1.215, 11.081], [-18.782, 1.226, 11.079], [-7.282, 3.747, 11.3], [-18.686, 3.762, 11.294], [-3.784, 3.5, 11.857], [-15.208, 3.503, 11.869], [-5.629, 2.446, 11.657], [-17.066, 2.448, 11.661], [-11.142, 0.038, 11.912], [-22.568, 0.049, 11.933], [-9.812, 3.454, 11.985], [-21.195, 3.499, 11.984], [-3.111, 0.828, 12.706], [-14.525, 0.827, 12.686], [-1.9, 2.605, 12.771], [-13.329, 2.575, 12.751], [-7.549, 4.909, 12.954], [-19.002, 4.94, 12.933], [-9.305, 0.927, 13.036], [-20.723, 1.005, 12.982], [-5.911, 0.988, 13.221], [-17.324, 0.985, 13.251], [-5.901, 3.56, 13.424], [-17.342, 3.557, 13.43], [-0.379, 1.378, 13.34], [-11.776, 1.387, 13.303], [-0.342, 3.857, 13.587], [-11.76, 3.872, 13.652], [-8.447, 3.722, 14.413], [-19.944, 3.833, 14.385], [-10.098, 2.599, 13.863], [-21.566, 2.636, 13.874], [-4.325, 4.718, 13.77], [-15.756, 4.705, 13.739], [-3.025, 3.217, 14.372], [-14.404, 3.209, 14.365], [-17.134, 6.029, 16.364], [-12.428, 9.6, 15.401], [-31.035, 7.067, 16.438], [-26.381, 10.178, 16.528], [-21.802, 7.972, 16.648], [-19.504, 9.484, 16.231], [-14.939, 7.656, 16.175], [-33.146, 5.73, 16.439], [-28.517, 8.719, 16.464], [-23.921, 6.663, 16.472], [-17.202, 8.669, 16.526], [-12.651, 6.744, 16.571], [-30.932, 9.628, 16.245], [-26.264, 7.634, 16.206], [-21.739, 5.548, 16.468], [-19.471, 6.933, 16.39], [-14.757, 10.218, 16.438], [-33.365, 8.257, 16.598], [-28.646, 6.159, 16.236], [-23.98, 9.218, 16.375], [-18.609, 8.219, 18.593], [-14.037, 6.216, 18.67], [-32.257, 9.402, 18.613], [-27.71, 7.352, 18.469], [-23.164, 5.272, 18.594], [-20.848, 6.776, 18.657], [-16.263, 9.816, 18.614], [-11.774, 7.684, 18.736], [-30.073, 5.76, 18.453], [-25.498, 8.85, 18.535], [-18.563, 5.657, 18.488], [-14.013, 8.718, 18.489], [-32.315, 6.834, 18.638], [-27.786, 9.91, 18.644], [-23.222, 7.853, 18.678], [-20.846, 9.328, 18.605], [-16.285, 7.278, 18.539], [-11.805, 5.122, 18.504], [-30.018, 8.305, 18.565], [-25.45, 6.319, 18.586], [-20.07, 5.479, 20.769], [-15.505, 8.53, 20.769], [-33.765, 6.496, 20.769], [-29.2, 9.547, 20.769], [-24.635, 7.513, 20.769], [-17.787, 7.004, 20.769], [-13.222, 10.055, 20.769], [-31.483, 8.021, 20.769], [-26.918, 5.988, 20.769], [-22.352, 9.038, 20.769], [-20.07, 8.021, 20.769], [-15.505, 5.988, 20.769], [-33.765, 9.038, 20.769], [-29.2, 7.004, 20.769], [-24.635, 10.055, 20.769], [-17.787, 9.547, 20.769], [-13.222, 7.513, 20.769], [-31.483, 5.479, 20.769], [-26.918, 8.53, 20.769], [-22.352, 6.496, 20.769], [-17.026, 5.818, 22.914], [-12.461, 8.869, 22.914], [-30.722, 6.835, 22.914], [-26.157, 9.886, 22.914], [-21.592, 7.852, 22.914], [-19.309, 9.377, 22.914], [-14.744, 7.343, 22.914], [-33.004, 5.31, 22.914], [-28.439, 8.36, 22.914], [-23.874, 6.327, 22.914], [-17.026, 8.36, 22.914], [-12.461, 6.326, 22.914], [-30.722, 9.377, 22.914], [-26.157, 7.343, 22.914], [-21.592, 5.31, 22.914], [-19.309, 6.835, 22.914], [-14.744, 9.886, 22.914], [-33.004, 7.852, 22.914], [-28.439, 5.818, 22.914], [-23.874, 8.869, 22.914]]}, "structure_relaxed_by_DFT": {"cell_angstrom": [[0.0, 5.084, 0.0], [-22.826, 0.0, 0.0], [0.0, 0.0, 28.414]], "elements": ["O", "O", "Zr", "Zr", "Zr", "Zr", "O", "O", "O", "O", "O", "O", "O", "O", "O", "O", "O", "O", "Zr", "Zr", "Zr", "Zr", "O", "O", "O", "O", "Zr", "Zr", "Zr", "Zr", "O", "O", "O", "O", "O", "O", "O", "O", "O", "O", "O", "O", "Zr", "Zr", "Zr", "Zr", "O", "O", "O", "O", "Zr", "Zr", "Zr", "Zr", "O", "O", "O", "O", "O", "O", "O", "O", "O", "O", "O", "O", "Zr", "Zr", "Zr", "Zr", "O", "O", "O", "O", "Zr", "Zr", "Zr", "Zr", "O", "O", "O", "O", "O", "O", "O", "O", "O", "O", "O", "O", "Zr", "Zr", "Zr", "Zr", "O", "O", "Cu", "Cu", "Cu", "Cu", "Cu", "Cu", "Cu", "Cu", "Cu", "Cu", "Cu", "Cu", "Cu", "Cu", "Cu", "Au", "Au", "Au", "Au", "Au", "Cu", "Cu", "Cu", "Cu", "Cu", "Cu", "Cu", "Cu", "Cu", "Cu", "Cu", "Cu", "Cu", "Cu", "Cu", "Au", "Au", "Au", "Au", "Au", "Cu", "Cu", "Cu", "Cu", "Cu", "Cu", "Cu", "Cu", "Cu", "Cu", "Cu", "Cu", "Cu", "Cu", "Cu", "Au", "Au", "Au", "Au", "Au", "Cu", "Cu", "Cu", "Cu", "Cu", "Cu", "Cu", "Cu", "Cu", "Cu", "Cu", "Cu", "Cu", "Cu", "Cu", "Au", "Au", "Au", "Au", "Au"], "positions_angstrom": [[-1.14, 0.905, 5.537], [-12.553, 0.905, 5.537], [-11.19, 2.089, 6.309], [-22.603, 2.089, 6.309], [-5.427, 0.148, 6.143], [-16.84, 0.148, 6.143], [-6.975, 1.186, 5.5], [-18.388, 1.186, 5.5], [-3.834, 1.357, 6.306], [-15.247, 1.357, 6.306], [-3.708, 3.948, 6.546], [-15.121, 3.948, 6.546], [-9.582, 0.937, 6.485], [-20.995, 0.937, 6.485], [-9.53, 3.463, 6.622], [-20.943, 3.463, 6.622], [-6.193, 3.498, 6.89], [-17.606, 3.498, 6.89], [-7.883, 2.297, 6.917], [-19.296, 2.297, 6.917], [-2.206, 0.11, 7.046], [-13.618, 0.11, 7.046], [-0.918, 3.475, 7.254], [-12.331, 3.475, 7.254], [-5.745, 0.954, 7.963], [-17.158, 0.954, 7.963], [-4.341, 2.63, 7.973], [-15.754, 2.63, 7.973], [-9.827, 4.919, 8.22], [-21.24, 4.919, 8.22], [-0.275, 0.998, 8.043], [-11.688, 0.998, 8.043], [-8.247, 1.211, 8.626], [-19.659, 1.211, 8.626], [-8.144, 3.771, 8.846], [-19.556, 3.771, 8.846], [-2.832, 1.285, 8.72], [-14.245, 1.285, 8.72], [-2.765, 3.809, 9.026], [-14.178, 3.809, 9.026], [-10.61, 3.28, 9.332], [-22.022, 3.28, 9.332], [-1.084, 2.549, 9.271], [-12.496, 2.549, 9.271], [-6.64, 0.007, 9.559], [-18.053, 0.007, 9.559], [-5.507, 3.253, 9.575], [-16.92, 3.253, 9.575], [-10.091, 0.754, 10.302], [-21.512, 0.759, 10.289], [-8.903, 2.499, 10.357], [-20.336, 2.496, 10.367], [-3.0, 0.032, 10.62], [-14.425, 0.029, 10.61], [-4.896, 0.752, 10.567], [-16.305, 0.758, 10.573], [-1.358, 1.3, 10.908], [-12.766, 1.281, 10.889], [-1.244, 3.842, 11.136], [-12.652, 3.828, 11.157], [-7.377, 1.225, 11.07], [-18.78, 1.231, 11.071], [-7.28, 3.759, 11.289], [-18.677, 3.77, 11.287], [-3.778, 3.493, 11.837], [-15.204, 3.495, 11.843], [-5.626, 2.449, 11.648], [-17.06, 2.449, 11.659], [-11.144, 0.047, 11.914], [-22.568, 0.053, 11.932], [-9.81, 3.468, 11.967], [-21.183, 3.512, 11.965], [-3.108, 0.821, 12.684], [-14.519, 0.818, 12.664], [-1.903, 2.605, 12.768], [-13.328, 2.571, 12.745], [-7.547, 4.912, 12.95], [-18.994, 4.935, 12.934], [-9.306, 0.942, 13.007], [-20.72, 1.014, 12.95], [-5.894, 0.986, 13.193], [-17.307, 0.981, 13.226], [-5.901, 3.555, 13.413], [-17.341, 3.55, 13.432], [-0.38, 1.378, 13.341], [-11.773, 1.391, 13.305], [-0.336, 3.861, 13.57], [-11.762, 3.884, 13.647], [-8.444, 3.731, 14.374], [-19.963, 3.857, 14.366], [-10.097, 2.611, 13.843], [-21.562, 2.636, 13.847], [-4.329, 4.71, 13.757], [-15.75, 4.698, 13.73], [-3.033, 3.208, 14.356], [-14.411, 3.191, 14.33], [-17.143, 6.005, 16.36], [-12.427, 9.539, 15.459], [-31.017, 7.009, 16.441], [-26.365, 10.136, 16.518], [-21.783, 7.951, 16.631], [-19.492, 9.468, 16.217], [-14.899, 7.68, 16.161], [-33.125, 5.682, 16.441], [-28.497, 8.683, 16.435], [-23.914, 6.628, 16.454], [-17.192, 8.65, 16.485], [-12.65, 6.711, 16.531], [-30.916, 9.578, 16.221], [-26.244, 7.602, 16.199], [-21.73, 5.528, 16.444], [-19.466, 6.918, 16.365], [-14.775, 10.231, 16.425], [-33.334, 8.207, 16.584], [-28.626, 6.12, 16.242], [-23.971, 9.18, 16.382], [-18.609, 8.226, 18.545], [-14.033, 6.21, 18.64], [-32.251, 9.411, 18.568], [-27.711, 7.352, 18.459], [-23.158, 5.279, 18.569], [-20.846, 6.774, 18.625], [-16.271, 9.817, 18.588], [-11.801, 7.657, 18.68], [-30.072, 5.757, 18.454], [-25.505, 8.841, 18.522], [-18.566, 5.668, 18.482], [-14.034, 8.715, 18.467], [-32.322, 6.843, 18.625], [-27.79, 9.907, 18.608], [-23.224, 7.85, 18.636], [-20.85, 9.326, 18.573], [-16.284, 7.28, 18.504], [-11.812, 5.09, 18.46], [-30.018, 8.304, 18.518], [-25.453, 6.314, 18.548], [-20.072, 5.491, 20.717], [-15.506, 8.541, 20.717], [-33.767, 6.508, 20.717], [-29.202, 9.558, 20.717], [-24.637, 7.524, 20.717], [-17.789, 7.016, 20.717], [-13.224, 10.067, 20.717], [-31.484, 8.033, 20.717], [-26.919, 5.999, 20.717], [-22.354, 9.05, 20.717], [-20.072, 8.033, 20.717], [-15.506, 5.999, 20.717], [-33.767, 9.05, 20.717], [-29.202, 7.016, 20.717], [-24.637, 10.067, 20.717], [-17.789, 9.558, 20.718], [-13.224, 7.524, 20.718], [-31.484, 5.491, 20.718], [-26.919, 8.541, 20.718], [-22.354, 6.508, 20.718], [-17.028, 5.83, 22.863], [-12.463, 8.88, 22.863], [-30.724, 6.846, 22.863], [-26.158, 9.897, 22.863], [-21.593, 7.863, 22.863], [-19.311, 9.389, 22.863], [-14.746, 7.355, 22.863], [-33.006, 5.321, 22.863], [-28.441, 8.372, 22.863], [-23.876, 6.338, 22.863], [-17.028, 8.372, 22.863], [-12.463, 6.338, 22.863], [-30.724, 9.389, 22.863], [-26.158, 7.355, 22.863], [-21.593, 5.321, 22.863], [-19.311, 6.847, 22.863], [-14.746, 9.897, 22.863], [-33.006, 7.863, 22.863], [-28.441, 5.83, 22.863], [-23.876, 8.88, 22.863]]}, "run_times": ["search of a film's placings with PET-MAD (176 atoms): 298 s on 16 vCPUs (AMD EPYC).", "r²SCAN+rVV10 relaxation of a slab, 5 runs (80 to 176 atoms): 125 to 774 s each on 16 vCPUs (AMD EPYC, Intel Xeon).", "r²SCAN+rVV10 levels of a slab (176 atoms): 328 s on 16 vCPUs (Intel Xeon)."]}